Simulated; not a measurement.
{"series": "Core levels of the products of the adsorption of HCl on monoclinic ZrO₂(-111)", "what_changes": "how the surface is ended", "about": "These values are gathered from the members' own records, and the series may have further members that aren't given here. A pair of members is compared in the methods that have both. The methods disagree on it if two put it in opposite orders, each by more than any stated margin, and it's otherwise too close to tell if one is within that margin. Signs are counted likewise. A percentage is null where the mean size is within the margin. Agreement between methods doesn't show that they're right.", "quantities": [{"quantity": "Cl 2p3/2 binding energy from the clean face's vacuum level, in eV", "methods_and_checks": ["Plane-wave PAW DFT in VASP 6.6.1, as the difference of total energies with and without a core hole, corrected on a surface for the hole's periodic images. Each functional takes the same structure, which r²SCAN+rVV10 in our DFT code relaxed, mostly from a learned potential's proposal. Each element's binding energies are tied to one measured line, so the functionals' agreement on their size shows little, and it's their changes between members that test them. The runs have a frozen core, and on our test molecules r²SCAN's 2p shifts of Al, Si, P and S were on average 6 to 7% larger than all-electron PySCF's, by up to 0.6 eV, and some metals' were off by as large a share or more. A small shift whose initial- and final-state parts nearly cancel can be off by a larger one. A member with unlike atoms of an element gives the sort that its note names. Unless the quantity names an element, that atom can be of another element from one member to the next, as the one that binds comes first. Outside metals each face has its own zero, its vacuum level, so a change of binding energy between faces includes that of their potentials, and spectra wouldn't show it as it stands. Members can differ in their site and coverage, and their own records have the known errors."], "members": [{"member": "bare monoclinic ZrO₂(-111)", "note": "2p3/2 of Cl, bonded to Zr of the surface; its sort is unchecked against measurements", "r²SCAN": 203.24, "HSE06": 203.26, "PBEsol": 203.31}, {"member": "hydroxylated monoclinic ZrO₂(-111), with 4.5 bridging OH per nm²", "note": "2p3/2 of Cl, bonded to Zr of the surface; its sort is unchecked against measurements", "r²SCAN": 202.89, "HSE06": 202.88, "PBEsol": 202.96}], "agreement": {"margin": 0.1, "all methods": {"on_each_member's_sign": {"agree": 2, "disagree": 0}, "on_each_pair's_order": {"agree": 1, "disagree": 0}}, "HSE06 against r²SCAN": {"on_each_member's_sign": {"agree": 2, "disagree": 0}, "on_each_pair's_order": {"agree": 1, "disagree": 0}, "mean_difference": 0.005, "mean_absolute_difference_as_percent_of_the_mean_size": 0.0, "mean_absolute_difference_in_changes_between_members_as_percent_of_their_mean_size": 8.6}, "PBEsol against r²SCAN": {"on_each_member's_sign": {"agree": 2, "disagree": 0}, "on_each_pair's_order": {"agree": 1, "disagree": 0}, "mean_difference": 0.07, "mean_absolute_difference_as_percent_of_the_mean_size": 0.0, "mean_absolute_difference_in_changes_between_members_as_percent_of_their_mean_size": 0.0}}}, {"quantity": "shift from free HCl's Cl bonded to H, in eV", "methods_and_checks": ["Plane-wave PAW DFT in VASP 6.6.1, as the difference of total energies with and without a core hole, corrected on a surface for the hole's periodic images. Each functional takes the same structure, which r²SCAN+rVV10 in our DFT code relaxed, mostly from a learned potential's proposal. Each element's binding energies are tied to one measured line, so the functionals' agreement on their size shows little, and it's their changes between members that test them. The runs have a frozen core, and on our test molecules r²SCAN's 2p shifts of Al, Si, P and S were on average 6 to 7% larger than all-electron PySCF's, by up to 0.6 eV, and some metals' were off by as large a share or more. A small shift whose initial- and final-state parts nearly cancel can be off by a larger one. A member with unlike atoms of an element gives the sort that its note names. Unless the quantity names an element, that atom can be of another element from one member to the next, as the one that binds comes first. Outside metals each face has its own zero, its vacuum level, so a change of binding energy between faces includes that of their potentials, and spectra wouldn't show it as it stands. Members can differ in their site and coverage, and their own records have the known errors."], "members": [{"member": "bare monoclinic ZrO₂(-111)", "note": "2p3/2 of Cl, bonded to Zr of the surface; counted from free HCl's Cl bonded to H; its sort is unchecked against measurements", "r²SCAN": -4.15, "HSE06": -4.13, "PBEsol": -4.08}, {"member": "hydroxylated monoclinic ZrO₂(-111), with 4.5 bridging OH per nm²", "note": "2p3/2 of Cl, bonded to Zr of the surface; counted from free HCl's Cl bonded to H; its sort is unchecked against measurements", "r²SCAN": -4.5, "HSE06": -4.51, "PBEsol": -4.43}], "agreement": {"margin": 0.1, "all methods": {"on_each_member's_sign": {"agree": 2, "disagree": 0}, "on_each_pair's_order": {"agree": 1, "disagree": 0}}, "HSE06 against r²SCAN": {"on_each_member's_sign": {"agree": 2, "disagree": 0}, "on_each_pair's_order": {"agree": 1, "disagree": 0}, "mean_difference": 0.005, "mean_absolute_difference_as_percent_of_the_mean_size": 0.3, "mean_absolute_difference_in_changes_between_members_as_percent_of_their_mean_size": 8.6}, "PBEsol against r²SCAN": {"on_each_member's_sign": {"agree": 2, "disagree": 0}, "on_each_pair's_order": {"agree": 1, "disagree": 0}, "mean_difference": 0.07, "mean_absolute_difference_as_percent_of_the_mean_size": 1.6, "mean_absolute_difference_in_changes_between_members_as_percent_of_their_mean_size": 0.0}}}, {"quantity": "shift from the substrate's own line, of a surface atom that the species has changed, in eV", "methods_and_checks": ["Plane-wave PAW DFT in VASP 6.6.1, as the difference of total energies with and without a core hole, corrected on a surface for the hole's periodic images. Each functional takes the same structure, which r²SCAN+rVV10 in our DFT code relaxed, mostly from a learned potential's proposal. Each element's binding energies are tied to one measured line, so the functionals' agreement on their size shows little, and it's their changes between members that test them. The runs have a frozen core, and on our test molecules r²SCAN's 2p shifts of Al, Si, P and S were on average 6 to 7% larger than all-electron PySCF's, by up to 0.6 eV, and some metals' were off by as large a share or more. A small shift whose initial- and final-state parts nearly cancel can be off by a larger one. A member with unlike atoms of an element gives the sort that its note names. Unless the quantity names an element, that atom can be of another element from one member to the next, as the one that binds comes first. Outside metals each face has its own zero, its vacuum level, so a change of binding energy between faces includes that of their potentials, and spectra wouldn't show it as it stands. Members can differ in their site and coverage, and their own records have the known errors."], "members": [{"member": "bare monoclinic ZrO₂(-111)", "note": "3d5/2 of surface Zr bonded to 6 O, and to Cl of the species; its sort is unchecked against measurements", "r²SCAN": 0.07, "HSE06": 0.06, "PBEsol": 0.06}, {"member": "hydroxylated monoclinic ZrO₂(-111), with 4.5 bridging OH per nm²", "note": "3d5/2 of surface Zr bonded to 6 O, and to Cl of the species; its sort is unchecked against measurements", "r²SCAN": 0.12, "HSE06": 0.13, "PBEsol": 0.12}], "agreement": {"margin": 0.1, "all methods": {"on_each_member's_sign": {"agree": 1, "disagree": 0, "too_close_to_tell": 1}, "on_each_pair's_order": {"agree": 0, "disagree": 0, "too_close_to_tell": 1}}, "HSE06 against r²SCAN": {"on_each_member's_sign": {"agree": 1, "disagree": 0, "too_close_to_tell": 1}, "on_each_pair's_order": {"agree": 0, "disagree": 0, "too_close_to_tell": 1}, "mean_difference": 0.0, "mean_absolute_difference_as_percent_of_the_mean_size": null, "mean_absolute_difference_in_changes_between_members_as_percent_of_their_mean_size": null}, "PBEsol against r²SCAN": {"on_each_member's_sign": {"agree": 1, "disagree": 0, "too_close_to_tell": 1}, "on_each_pair's_order": {"agree": 0, "disagree": 0, "too_close_to_tell": 1}, "mean_difference": -0.005, "mean_absolute_difference_as_percent_of_the_mean_size": null, "mean_absolute_difference_in_changes_between_members_as_percent_of_their_mean_size": null}}}]}